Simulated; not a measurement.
{"material": "amorphous Ti₀.₆Zn₀.₄O₁.₆ on SiGe", "family": "amorphous insulators on silicon, germanium and other cubic channels", "design": {"channel": "SiGe", "host": "Ti", "guest": "Zn", "share": 0.4, "nitrogen": 0}, "what": "one periodic stack of amorphous Ti₀.₆Zn₀.₄O₁.₆ and SiGe(001), with two interfaces", "formula": "Ti30Zn20Ge44O96Si44", "method": "A stack is periodic, with two abrupt interfaces on SiGe(001), and has no native oxide, interlayer, hydrogen or fixed charge. The insulator has just enough extra anions to take the electrons of the faces' cut bonds. The channel is an unstrained, ordered cell of eight atoms, and not a random alloy. The insulator was melted and quenched between the faces by the learned potential PET-MAD, with every mass set to 25 u, under restraints that keep the channel whole, its back bonds free of anions, the anions apart and the film unpolarised. Then r²SCAN relaxed it for up to about eight steps at one k-point, with the channel's inner planes held, and lined up the two sides by the potentials at their atoms. The insulator's edges are medians over 6 cells of the glass alone, which PET-MAD quenched and r²SCAN relaxed. They are from PBE0 with 1/ε∞ of exact exchange, in one snapshot of PET-MAD's zero-point and 300 K vibrations. The channel's edges are HSE06's at r²SCAN's lattice, with the valence edge raised as spin–orbit coupling raises r²SCAN's. The code is our DFT code, but for the channel's lattice and spin–orbit shift and the glass's ε∞, which are VASP's.", "check_against_measurements": {"summary": "This method failed its check, against internal photoemission from one group on 12 channels and photoemission from seven groups on silicon. Between channels, a change in the insulator's conduction edge over the channel's valence edge was 0.68 eV off (root mean square), where 0.5 was allowed and predicting no change gives 0.70. A change of insulator was 0.69 eV off for electrons, against 0.64, and 0.87 for holes, against 0.92. Without silica, both were about twice as far off as predicting no change. Against internal photoemission, the conduction edges of insulators other than silica lay 0.5 eV too low on silicon, on average, and 0.5 eV too high on germanium. Barriers for holes were 0.7 eV too high on average, and Al₂O₃'s and HfO₂'s on silicon 0.9 to 2.3 eV too high. Nine of the alloy channels weren't compared, SiGe among them. The channel's gap, which the barrier for electrons subtracts, is unchecked, as are the density, the permittivity and the bonds.", "properties": {}}, "caveats": ["The potential feels no long-range field, and it sets where the ions near the interface end up, and so the interface's dipole. Melting eight pairs again in r²SCAN moved their mean barriers by up to 0.7 eV, and the standard errors leave that out.", "A stack has a gap if r²SCAN gives it over 0.3 eV at its one k-point. The others are averaged in, and the mean is unsound if they are the majority.", "By our own rule, a cell is partly crystallised if its cations' strongest Bragg peak is over half a perfect crystal's. Glassy ones have 0.15 to 0.4 of it, and some lie between.", "The hybrid's gaps of these glasses can miss those of real films by about 2 eV either way. Silica's is 9.9 eV against a measured 8.9 (Afanas'ev and Stesmans, 2000)."], "this_stack": {"electron_barrier_ev": 1.293, "hole_barrier_ev": 2.759, "r2scan_gap_at_one_k_point_ev": 0.85}, "mean_of_all_stacks": {"electron_barrier_ev": 0.916, "hole_barrier_ev": 3.134, "percent_with_a_gap": 100.0}, "partly_crystallised": false, "strongest_bragg_peak_of_the_cations": 0.172, "mean_atom_of_the_channel_faces": {"bonds_to_insulator_anions": 2.0, "bonds_to_insulator_cations": 0.125, "bonds_along_the_face": 0.0, "share_with_under_four_bonds": 0.0}, "largest_force_left_ev_angstrom": 0.441, "quench_ps": 14.4, "structure_from_learned_potential": {"lattice_angstrom": [[11.106, 0.0, 0.0], [0.0, 11.106, 0.0], [0.0, 0.0, 31.895]], "sites_fractional": [["Si", 0.0234, 0.0277, 0.4488], ["Ge", 0.2355, 0.2343, 0.4264], ["Si", 0.9889, 0.4808, 0.4357], ["Ge", 0.2673, 0.773, 0.4298], ["Si", 0.4841, 0.9832, 0.4342], ["Ge", 0.7718, 0.2654, 0.4469], ["Si", 0.5438, 0.5339, 0.4363], ["Ge", 0.7638, 0.7397, 0.4271], ["Si", 0.1181, 0.3779, 0.3888], ["Ge", 0.3848, 0.1193, 0.3879], ["Si", 0.1138, 0.8877, 0.3918], ["Ge", 0.3898, 0.6242, 0.3924], ["Si", 0.6319, 0.3726, 0.3963], ["Ge", 0.8797, 0.1277, 0.3949], ["Si", 0.6255, 0.878, 0.3915], ["Ge", 0.8934, 0.6151, 0.3865], ["Si", 0.0002, 0.2478, 0.3478], ["Ge", 0.245, 0.0007, 0.3472], ["Si", 0.0082, 0.7538, 0.3475], ["Ge", 0.2506, 0.5041, 0.3493], ["Si", 0.5083, 0.2548, 0.3496], ["Ge", 0.7503, 0.0061, 0.3496], ["Si", 0.5067, 0.7521, 0.3478], ["Ge", 0.7471, 0.4975, 0.3483], ["Si", 0.1223, 0.125, 0.3047], ["Ge", 0.3778, 0.375, 0.3047], ["Si", 0.1223, 0.625, 0.3047], ["Ge", 0.3778, 0.875, 0.3047], ["Si", 0.6223, 0.125, 0.3047], ["Ge", 0.8778, 0.375, 0.3047], ["Si", 0.6223, 0.625, 0.3047], ["Ge", 0.8778, 0.875, 0.3047], ["Si", 0.0027, 0.0, 0.2612], ["Ge", 0.2472, 0.25, 0.2612], ["Si", 0.0027, 0.5, 0.2612], ["Ge", 0.2472, 0.75, 0.2612], ["Si", 0.5027, 0.0, 0.2612], ["Ge", 0.7472, 0.25, 0.2612], ["Si", 0.5027, 0.5, 0.2612], ["Ge", 0.7472, 0.75, 0.2612], ["Si", 0.1223, 0.375, 0.2176], ["Ge", 0.3778, 0.125, 0.2176], ["Si", 0.1223, 0.875, 0.2176], ["Ge", 0.3778, 0.625, 0.2176], ["Si", 0.6223, 0.375, 0.2176], ["Ge", 0.8778, 0.125, 0.2176], ["Si", 0.6223, 0.875, 0.2176], ["Ge", 0.8778, 0.625, 0.2176], ["Si", 0.0027, 0.25, 0.1741], ["Ge", 0.2472, 0.0, 0.1741], ["Si", 0.0027, 0.75, 0.1741], ["Ge", 0.2472, 0.5, 0.1741], ["Si", 0.5027, 0.25, 0.1741], ["Ge", 0.7472, 0.0, 0.1741], ["Si", 0.5027, 0.75, 0.1741], ["Ge", 0.7472, 0.5, 0.1741], ["Si", 0.1223, 0.125, 0.1306], ["Ge", 0.3778, 0.375, 0.1306], ["Si", 0.1223, 0.625, 0.1306], ["Ge", 0.3778, 0.875, 0.1306], ["Si", 0.6223, 0.125, 0.1306], ["Ge", 0.8778, 0.375, 0.1306], ["Si", 0.6223, 0.625, 0.1306], ["Ge", 0.8778, 0.875, 0.1306], ["Si", 0.0009, 0.0009, 0.0859], ["Ge", 0.2441, 0.2533, 0.084], ["Si", 0.0017, 0.5005, 0.0862], ["Ge", 0.255, 0.7427, 0.0864], ["Si", 0.4989, 0.0058, 0.0883], ["Ge", 0.753, 0.2443, 0.0867], ["Si", 0.5031, 0.5013, 0.086], ["Ge", 0.7465, 0.7509, 0.0843], ["Si", 0.1158, 0.3796, 0.0393], ["Ge", 0.3828, 0.1311, 0.0423], ["Si", 0.1242, 0.8697, 0.0467], ["Ge", 0.3887, 0.6258, 0.0383], ["Si", 0.6276, 0.3741, 0.0462], ["Ge", 0.8847, 0.1279, 0.039], ["Si", 0.6155, 0.8853, 0.0445], ["Ge", 0.8797, 0.6224, 0.0408], ["Si", 0.9807, 0.2741, 0.993], ["Ge", 0.2663, 0.9787, 0.0042], ["Si", 0.024, 0.7349, 0.0018], ["Ge", 0.2343, 0.5199, 0.9944], ["Si", 0.5235, 0.2467, 0.0009], ["Ge", 0.7197, 0.0276, 0.9981], ["Si", 0.4862, 0.7848, 0.9975], ["Ge", 0.763, 0.4755, 0.9974], ["O", 0.3071, 0.1185, 0.633], ["Ti", 0.3605, 0.5906, 0.8637], ["Ti", 0.3891, 0.3681, 0.9138], ["O", 0.1373, 0.6688, 0.7642], ["Ti", 0.2705, 0.7341, 0.5904], ["Ti", 0.3222, 0.2514, 0.6599], ["Ti", 0.9725, 0.7459, 0.5939], ["O", 0.1287, 0.1304, 0.449], ["O", 0.4763, 0.0124, 0.9237], ["O", 0.6574, 0.7661, 0.6101], ["O", 0.0409, 0.2136, 0.9537], ["O", 0.1722, 0.1895, 0.8117], ["Zn", 0.787, 0.5037, 0.5756], ["O", 0.2858, 0.5863, 0.6789], ["O", 0.072, 0.932, 0.4865], ["O", 0.8847, 0.3876, 0.448], ["Ti", 0.495, 0.3103, 0.5781], ["O", 0.6379, 0.2703, 0.7104], ["Zn", 0.6651, 0.3672, 0.91], ["O", 0.4781, 0.5475, 0.9], ["O", 0.87, 0.3635, 0.9815], ["Zn", 0.1285, 0.8315, 0.86], ["Ti", 0.7077, 0.6836, 0.6575], ["Zn", 0.3119, 0.0173, 0.5865], ["O", 0.8114, 0.5878, 0.6928], ["O", 0.2231, 0.8749, 0.7173], ["Ti", 0.0028, 0.3036, 0.5764], ["Ti", 0.9947, 0.2187, 0.6897], ["Ti", 0.907, 0.4197, 0.8709], ["Zn", 0.6104, 0.8858, 0.7317], ["O", 0.862, 0.3527, 0.5531], ["O", 0.8578, 0.7733, 0.4709], ["O", 0.1274, 0.9106, 0.8038], ["O", 0.208, 0.3914, 0.7639], ["O", 0.384, 0.7732, 0.6297], ["O", 0.236, 0.5734, 0.5786], ["Ti", 0.1082, 0.8189, 0.7549], ["O", 0.0059, 0.6597, 0.5464], ["O", 0.8471, 0.0993, 0.5631], ["O", 0.1881, 0.0014, 0.8754], ["O", 0.4999, 0.0242, 0.7201], ["O", 0.0626, 0.5206, 0.681], ["Ti", 0.2073, 0.2358, 0.7474], ["Zn", 0.2471, 0.9142, 0.5038], ["O", 0.1206, 0.644, 0.9773], ["O", 0.1173, 0.3529, 0.5371], ["O", 0.4937, 0.5102, 0.4832], ["O", 0.9888, 0.7612, 0.8884], ["O", 0.8057, 0.2897, 0.8889], ["Zn", 0.7836, 0.7797, 0.5259], ["O", 0.3029, 0.2273, 0.9112], ["O", 0.6634, 0.0186, 0.8634], ["O", 0.4307, 0.6453, 0.8151], ["Zn", 0.977, 0.2013, 0.8029], ["Zn", 0.5433, 0.1611, 0.849], ["Ti", 0.2455, 0.0423, 0.818], ["O", 0.6994, 0.5028, 0.9466], ["O", 0.286, 0.2909, 0.4749], ["O", 0.9732, 0.8364, 0.7211], ["O", 0.1181, 0.725, 0.6199], ["O", 0.7474, 0.4282, 0.6303], ["O", 0.7312, 0.9583, 0.9476], ["O", 0.2344, 0.8706, 0.5635], ["Zn", 0.1136, 0.525, 0.5333], ["Ti", 0.4162, 0.6875, 0.678], ["Ti", 0.9699, 0.0228, 0.533], ["O", 0.001, 0.3567, 0.8278], ["Zn", 0.8455, 0.6976, 0.8497], ["O", 0.0363, 0.2008, 0.7459], ["O", 0.772, 0.9776, 0.7466], ["O", 0.3615, 0.8959, 0.7953], ["O", 0.3114, 0.071, 0.5224], ["Ti", 0.8623, 0.0778, 0.6233], ["O", 0.5602, 0.6164, 0.6688], ["O", 0.8551, 0.0965, 0.8189], ["O", 0.4496, 0.71, 0.551], ["O", 0.9885, 0.1951, 0.6244], ["O", 0.9272, 0.8694, 0.5549], ["O", 0.3644, 0.8597, 0.9885], ["O", 0.1674, 0.243, 0.6881], ["Zn", 0.8158, 0.1218, 0.879], ["O", 0.5246, 0.3015, 0.8854], ["O", 0.3013, 0.437, 0.8596], ["O", 0.809, 0.5365, 0.8521], ["O", 0.2326, 0.6928, 0.8769], ["O", 0.8582, 0.8378, 0.8163], ["O", 0.2886, 0.0822, 0.7583], ["O", 0.0121, 0.4842, 0.9047], ["Ti", 0.7671, 0.9592, 0.8054], ["O", 0.5089, 0.2904, 0.636], ["Ti", 0.546, 0.5845, 0.5325], ["O", 0.6409, 0.8704, 0.5296], ["O", 0.724, 0.1559, 0.6353], ["O", 0.5532, 0.1885, 0.7904], ["Ti", 0.6719, 0.2974, 0.6565], ["O", 0.646, 0.6365, 0.4437], ["O", 0.378, 0.258, 0.7165], ["O", 0.4508, 0.7924, 0.7207], ["O", 0.482, 0.9826, 0.5787], ["O", 0.9114, 0.0713, 0.4815], ["O", 0.2634, 0.3845, 0.6316], ["O", 0.3748, 0.8914, 0.4498], ["Ti", 0.4835, 0.8003, 0.8181], ["Zn", 0.1726, 0.3715, 0.8279], ["Zn", 0.7583, 0.2284, 0.5261], ["O", 0.7077, 0.6126, 0.5363], ["O", 0.6248, 0.1541, 0.9822], ["Zn", 0.6193, 0.6399, 0.9196], ["O", 0.8887, 0.3396, 0.687], ["O", 0.2122, 0.7446, 0.4807], ["O", 0.0854, 0.1348, 0.5476], ["O", 0.0545, 0.5539, 0.4724], ["Zn", 0.1715, 0.5339, 0.7307], ["O", 0.5055, 0.8163, 0.8728], ["O", 0.5939, 0.2183, 0.5469], ["O", 0.3825, 0.081, 0.8486], ["Ti", 0.5528, 0.8355, 0.5736], ["O", 0.462, 0.3326, 0.9664], ["O", 0.6176, 0.8551, 0.7926], ["O", 0.8797, 0.9164, 0.6358], ["O", 0.7187, 0.8171, 0.6902], ["Zn", 0.0311, 0.736, 0.4888], ["O", 0.5352, 0.4656, 0.5695], ["O", 0.2219, 0.0182, 0.9527], ["Ti", 0.2344, 0.2226, 0.5237], ["Ti", 0.8791, 0.8531, 0.919], ["Ti", 0.8568, 0.9209, 0.6996], ["Ti", 0.3275, 0.0681, 0.9056], ["Zn", 0.0715, 0.0684, 0.9262], ["O", 0.8617, 0.6367, 0.6172], ["O", 0.9281, 0.0034, 0.9029], ["Zn", 0.1169, 0.6105, 0.9127], ["O", 0.905, 0.0821, 0.6862], ["O", 0.3474, 0.2804, 0.5593], ["O", 0.9443, 0.8163, 0.9703], ["Zn", 0.5111, 0.0674, 0.5267], ["O", 0.5484, 0.0598, 0.4694], ["O", 0.2697, 0.4792, 0.9429], ["O", 0.0261, 0.4405, 0.6093], ["Ti", 0.6014, 0.9169, 0.9078], ["Ti", 0.3592, 0.935, 0.7391], ["Ti", 0.5201, 0.1845, 0.738], ["O", 0.5597, 0.7697, 0.9545], ["Ti", 0.9024, 0.4938, 0.6628], ["Ti", 0.1745, 0.5149, 0.6343], ["O", 0.739, 0.7762, 0.8979]]}, "structure_after_r2scan": {"lattice_angstrom": [[11.106, 0.0, 0.0], [0.0, 11.106, 0.0], [0.0, 0.0, 31.895]], "sites_fractional": [["Si", 0.0436, 0.9966, 0.4494], ["Ge", 0.2368, 0.2267, 0.4291], ["Si", 0.9858, 0.4788, 0.439], ["Ge", 0.2698, 0.7682, 0.4316], ["Si", 0.4841, 0.9754, 0.4367], ["Ge", 0.7637, 0.2733, 0.4476], ["Si", 0.5421, 0.5281, 0.435], ["Ge", 0.759, 0.7326, 0.4276], ["Si", 0.1206, 0.3753, 0.3936], ["Ge", 0.3884, 0.1175, 0.3909], ["Si", 0.1173, 0.8792, 0.3912], ["Ge", 0.3886, 0.6221, 0.3923], ["Si", 0.6305, 0.3723, 0.3935], ["Ge", 0.8531, 0.1502, 0.3917], ["Si", 0.624, 0.8725, 0.3936], ["Ge", 0.8924, 0.6115, 0.3881], ["Si", 0.003, 0.2502, 0.3492], ["Ge", 0.2473, 0.0017, 0.3479], ["Si", 0.0043, 0.7498, 0.3475], ["Ge", 0.2481, 0.5004, 0.3499], ["Si", 0.5057, 0.2517, 0.349], ["Ge", 0.7457, 0.0004, 0.3499], ["Si", 0.5058, 0.751, 0.3479], ["Ge", 0.748, 0.4969, 0.3474], ["Si", 0.1223, 0.125, 0.3047], ["Ge", 0.3778, 0.375, 0.3047], ["Si", 0.1223, 0.625, 0.3047], ["Ge", 0.3778, 0.875, 0.3047], ["Si", 0.6223, 0.125, 0.3047], ["Ge", 0.8778, 0.375, 0.3047], ["Si", 0.6223, 0.625, 0.3047], ["Ge", 0.8778, 0.875, 0.3047], ["Si", 0.0027, 0.0, 0.2612], ["Ge", 0.2472, 0.25, 0.2612], ["Si", 0.0027, 0.5, 0.2612], ["Ge", 0.2472, 0.75, 0.2612], ["Si", 0.5027, 0.0, 0.2612], ["Ge", 0.7472, 0.25, 0.2612], ["Si", 0.5027, 0.5, 0.2612], ["Ge", 0.7472, 0.75, 0.2612], ["Si", 0.1223, 0.375, 0.2176], ["Ge", 0.3778, 0.125, 0.2176], ["Si", 0.1223, 0.875, 0.2176], ["Ge", 0.3778, 0.625, 0.2176], ["Si", 0.6223, 0.375, 0.2176], ["Ge", 0.8778, 0.125, 0.2176], ["Si", 0.6223, 0.875, 0.2176], ["Ge", 0.8778, 0.625, 0.2176], ["Si", 0.0027, 0.25, 0.1741], ["Ge", 0.2472, 0.0, 0.1741], ["Si", 0.0027, 0.75, 0.1741], ["Ge", 0.2472, 0.5, 0.1741], ["Si", 0.5027, 0.25, 0.1741], ["Ge", 0.7472, 0.0, 0.1741], ["Si", 0.5027, 0.75, 0.1741], ["Ge", 0.7472, 0.5, 0.1741], ["Si", 0.1223, 0.125, 0.1306], ["Ge", 0.3778, 0.375, 0.1306], ["Si", 0.1223, 0.625, 0.1306], ["Ge", 0.3778, 0.875, 0.1306], ["Si", 0.6223, 0.125, 0.1306], ["Ge", 0.8778, 0.375, 0.1306], ["Si", 0.6223, 0.625, 0.1306], ["Ge", 0.8778, 0.875, 0.1306], ["Si", 0.9989, 0.0002, 0.0865], ["Ge", 0.2428, 0.2535, 0.0854], ["Si", 0.9986, 0.5012, 0.0865], ["Ge", 0.2536, 0.743, 0.087], ["Si", 0.4967, 0.0063, 0.0885], ["Ge", 0.7518, 0.2439, 0.0873], ["Si", 0.5017, 0.5011, 0.0869], ["Ge", 0.7457, 0.751, 0.0853], ["Si", 0.1111, 0.3751, 0.0411], ["Ge", 0.376, 0.1294, 0.0425], ["Si", 0.1187, 0.8664, 0.0475], ["Ge", 0.3851, 0.6225, 0.0391], ["Si", 0.623, 0.3717, 0.0474], ["Ge", 0.879, 0.1228, 0.0393], ["Si", 0.6121, 0.8816, 0.0457], ["Ge", 0.8735, 0.6218, 0.0407], ["Si", 0.9756, 0.2698, 0.9955], ["Ge", 0.2587, 0.9759, 0.0062], ["Si", 0.0196, 0.7318, 0.0024], ["Ge", 0.2279, 0.5147, 0.9985], ["Si", 0.5187, 0.2434, 0.0029], ["Ge", 0.7115, 0.0232, 0.9998], ["Si", 0.4797, 0.7826, 0.0001], ["Ge", 0.7575, 0.4704, 0.9991], ["O", 0.308, 0.076, 0.6386], ["Ti", 0.3502, 0.5739, 0.8647], ["Ti", 0.3811, 0.3546, 0.9155], ["O", 0.1076, 0.6435, 0.7704], ["Ti", 0.2129, 0.731, 0.6079], ["Ti", 0.3154, 0.2176, 0.6604], ["Ti", 0.9243, 0.7534, 0.6035], ["O", 0.1311, 0.1127, 0.4466], ["O", 0.4652, 0.003, 0.9254], ["O", 0.6191, 0.7153, 0.6139], ["O", 0.036, 0.2084, 0.9563], ["O", 0.1479, 0.169, 0.8125], ["Zn", 0.7751, 0.481, 0.5804], ["O", 0.2488, 0.5597, 0.6846], ["O", 0.0754, 0.9188, 0.4929], ["O", 0.8799, 0.3878, 0.4524], ["Ti", 0.4752, 0.3047, 0.5812], ["O", 0.6291, 0.222, 0.7081], ["Zn", 0.6542, 0.3605, 0.9114], ["O", 0.4663, 0.534, 0.902], ["O", 0.8658, 0.3604, 0.9838], ["Zn", 0.1188, 0.8106, 0.8631], ["Ti", 0.6755, 0.6444, 0.6618], ["Zn", 0.3247, 0.9872, 0.5895], ["O", 0.7755, 0.537, 0.6955], ["O", 0.1959, 0.8442, 0.7218], ["Ti", 0.9841, 0.2771, 0.5736], ["Ti", 0.9803, 0.1784, 0.6851], ["Ti", 0.8935, 0.4123, 0.8699], ["Zn", 0.5859, 0.8556, 0.7323], ["O", 0.8517, 0.3442, 0.5513], ["O", 0.8579, 0.7615, 0.4709], ["O", 0.1085, 0.8889, 0.8064], ["O", 0.19, 0.3638, 0.7641], ["O", 0.3472, 0.7499, 0.64], ["O", 0.1796, 0.5723, 0.5921], ["Ti", 0.0793, 0.7937, 0.7593], ["O", 0.9615, 0.6752, 0.5497], ["O", 0.83, 0.1036, 0.5547], ["O", 0.1771, 0.9826, 0.8776], ["O", 0.4753, 0.9936, 0.7224], ["O", 0.0316, 0.4811, 0.6865], ["Ti", 0.1855, 0.2094, 0.7458], ["Zn", 0.25, 0.8912, 0.5101], ["O", 0.1168, 0.6369, 0.9802], ["O", 0.1097, 0.3483, 0.5438], ["O", 0.4882, 0.484, 0.4795], ["O", 0.9682, 0.759, 0.8871], ["O", 0.7936, 0.283, 0.8894], ["Zn", 0.7923, 0.7038, 0.5227], ["O", 0.2943, 0.2153, 0.9145], ["O", 0.6492, 0.0098, 0.8644], ["O", 0.4208, 0.6296, 0.817], ["Zn", 0.9583, 0.1934, 0.8008], ["Zn", 0.5266, 0.1496, 0.8493], ["Ti", 0.2253, 0.0244, 0.8205], ["O", 0.6898, 0.4953, 0.9485], ["O", 0.2781, 0.2744, 0.4805], ["O", 0.9424, 0.8082, 0.7256], ["O", 0.0625, 0.755, 0.6315], ["O", 0.7225, 0.3903, 0.6294], ["O", 0.7195, 0.9531, 0.949], ["O", 0.2321, 0.8439, 0.5698], ["Zn", 0.0715, 0.5206, 0.5409], ["Ti", 0.3843, 0.6567, 0.6852], ["Ti", 0.9482, 0.0175, 0.5268], ["O", 0.9879, 0.3467, 0.8273], ["Zn", 0.8279, 0.6926, 0.8514], ["O", 0.0142, 0.1761, 0.743], ["O", 0.7495, 0.964, 0.7437], ["O", 0.3422, 0.8803, 0.7992], ["O", 0.3007, 0.0536, 0.5283], ["Ti", 0.8595, 0.0323, 0.6134], ["O", 0.5268, 0.5836, 0.6769], ["O", 0.8338, 0.0901, 0.8173], ["O", 0.4812, 0.708, 0.5357], ["O", 0.9758, 0.1567, 0.6193], ["O", 0.9422, 0.9094, 0.5704], ["O", 0.3591, 0.8589, 0.9916], ["O", 0.1525, 0.2086, 0.6863], ["Zn", 0.8021, 0.1145, 0.8781], ["O", 0.5142, 0.289, 0.8867], ["O", 0.2865, 0.4205, 0.8618], ["O", 0.7946, 0.5303, 0.8528], ["O", 0.2232, 0.6742, 0.8799], ["O", 0.8361, 0.8324, 0.8164], ["O", 0.262, 0.0582, 0.7593], ["O", 0.9964, 0.4747, 0.9051], ["Ti", 0.7464, 0.9525, 0.8042], ["O", 0.4988, 0.2569, 0.6367], ["Ti", 0.5353, 0.5576, 0.5293], ["O", 0.703, 0.841, 0.5417], ["O", 0.7227, 0.1105, 0.6303], ["O", 0.5393, 0.1649, 0.79], ["Ti", 0.6678, 0.2495, 0.6542], ["O", 0.6439, 0.6285, 0.4475], ["O", 0.3635, 0.2294, 0.7168], ["O", 0.4237, 0.7622, 0.7279], ["O", 0.4914, 0.9549, 0.575], ["O", 0.9115, 0.0389, 0.4669], ["O", 0.2557, 0.3582, 0.6352], ["O", 0.3718, 0.8869, 0.4523], ["Ti", 0.4686, 0.7866, 0.8199], ["Zn", 0.1621, 0.3506, 0.8279], ["Zn", 0.7357, 0.2289, 0.5236], ["O", 0.6982, 0.5613, 0.5351], ["O", 0.6201, 0.1515, 0.9841], ["Zn", 0.607, 0.6318, 0.9223], ["O", 0.8612, 0.2895, 0.6821], ["O", 0.2124, 0.7336, 0.4819], ["O", 0.0619, 0.1332, 0.5401], ["O", 0.0405, 0.5481, 0.4795], ["Zn", 0.1403, 0.5109, 0.7351], ["O", 0.4921, 0.8075, 0.874], ["O", 0.5748, 0.2214, 0.5474], ["O", 0.3638, 0.0729, 0.8495], ["Ti", 0.5721, 0.8115, 0.5698], ["O", 0.4568, 0.3282, 0.9678], ["O", 0.5991, 0.8467, 0.7936], ["O", 0.8334, 0.868, 0.636], ["O", 0.695, 0.7767, 0.6949], ["Zn", 0.0318, 0.7299, 0.4898], ["O", 0.4868, 0.4648, 0.5726], ["O", 0.2111, 0.0099, 0.9542], ["Ti", 0.2206, 0.2086, 0.5277], ["Ti", 0.8686, 0.8496, 0.9196], ["Ti", 0.8309, 0.8911, 0.7004], ["Ti", 0.3169, 0.0556, 0.9073], ["Zn", 0.0602, 0.0623, 0.9281], ["O", 0.8395, 0.6082, 0.6228], ["O", 0.9153, 0.0022, 0.9042], ["Zn", 0.1263, 0.5714, 0.9167], ["O", 0.9111, 0.0312, 0.6789], ["O", 0.3286, 0.2515, 0.5679], ["O", 0.9436, 0.8143, 0.9699], ["Zn", 0.4916, 0.0684, 0.5285], ["O", 0.5491, 0.042, 0.4743], ["O", 0.2582, 0.4694, 0.9462], ["O", 0.0026, 0.403, 0.6149], ["Ti", 0.5917, 0.9076, 0.9092], ["Ti", 0.3328, 0.9085, 0.742], ["Ti", 0.5058, 0.1541, 0.7375], ["O", 0.5482, 0.7638, 0.9561], ["Ti", 0.8757, 0.4551, 0.6649], ["Ti", 0.1476, 0.4715, 0.6401], ["O", 0.7251, 0.7705, 0.9]]}, "definitions": "The barrier for holes is the channel's valence edge less the insulator's, and that for electrons is the insulator's conduction edge less the channel's. By our own rule, the glass's valence edge passes over one filled level for every 20 anions, which in oxides usually puts it 0.2 to 0.7 eV under the highest, and with nitrogen can put it further. Its conduction edge passes over up to as many empty levels that are spread over fewer than ten atoms.", "run_times": ["r²SCAN and HSE06 on the channel's crystal in our DFT code (8 atoms): 40 s on 16 vCPUs (AMD EPYC).", "melt, quench and vibrations of the glass with PET-MAD, 6 runs (117 atoms): 964 to 1,126 s each on 4 vCPUs (Intel Xeon).", "r²SCAN relaxation of the glass in our DFT code, 6 runs (117 atoms): 205 to 996 s each on 16 vCPUs (AMD EPYC, Intel Xeon).", "levels of the glass in our DFT code, once with HSE06 and twice with dielectric-dependent PBE0, 6 runs (117 atoms): 366 to 647 s each on 16 vCPUs (AMD EPYC, Intel Xeon).", "melt and quench of the insulator on the channel with PET-MAD, 10 runs (234 atoms): 597 to 1,031 s each on 16 vCPUs (AMD EPYC, Intel Xeon).", "r²SCAN relaxation of the stack in our DFT code, 10 runs (234 atoms): 188 to 335 s each on 16 vCPUs (AMD EPYC)."]}